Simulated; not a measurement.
{"series": "Al(Cp)* (Cp is cyclopentadienyl, C5H5), on the clean faces of conductors", "what_changes": "the face", "about": "These values are gathered from the members' own records, and the series may have further members that aren't given here. A pair of members is compared in the methods that have both. The methods disagree on it if two put it in opposite orders, each by more than any stated margin, and it's otherwise too close to tell if one is within that margin. Signs are counted likewise. A percentage is null where the mean size is within the margin. Agreement between methods doesn't show that they're right.", "quantities": [{"quantity": "the energy of AlCp(g) → Al(Cp)*, in eV", "methods_and_checks": ["Plane-wave PAW DFT. rev-vdW-DF2 made the structures and vibrations, from starts that learned potentials proposed, and r²SCAN+rVV10, optB88-vdW and RPBE are single points on those structures. optB88-vdW is close kin to rev-vdW-DF2, so their agreement shows little, and RPBE has no dispersion, so it binds large fragments too weakly. A star marks what is adsorbed. Each fragment is alone in its cell on a clean face, where a film that grows is crowded and rough. Energies are electronic, with no zero-point energy unless they say so. Against 9 binding energies of H, O and small molecules on Ru, Rh and Ir, derived from measurements, the mean absolute error was 0.33 eV (29% of the mean size) in rev-vdW-DF2, 0.49 (43%) in r²SCAN+rVV10, 0.33 (29%) in optB88-vdW and 0.29 (25%) in RPBE. In rev-vdW-DF2, all of them were too strong. RPBE's error is mostly that of NH₃ and two alkanes, which it binds too weakly or not at all. In rev-vdW-DF2, 7 differences between them of over 0.2 eV (0.61 on average) were 25% off, and 100% had the right sign. So rev-vdW-DF2 missed our pass mark (0.2 eV and 25%, with differences under 50% off and 85% right in sign). Trends between faces are barely tested. No measured case had a halogen, a precursor or a large ligand, or was on Mo or a compound. In all 26 whole reactions that were checked against tabulated enthalpies (of metal halides, carbonyls and RuO₄), all four methods put the way from the gaseous precursor to the film too far uphill, by a mean 1.6 to 1.9 eV a molecule (47% to 57% of the mean size). Their spread doesn't show this error, and how it's shared among the steps is unknown."], "members": [{"member": "Al₃Sc(111)", "rev-vdW-DF2": -1.71, "r²SCAN+rVV10": -2.11, "optB88-vdW": -1.67, "RPBE": -1.24}, {"member": "Al₃Ta(110)", "rev-vdW-DF2": -1.43, "r²SCAN+rVV10": -1.66, "optB88-vdW": -1.37, "RPBE": -0.6}, {"member": "Al₃Ti(110)", "rev-vdW-DF2": -1.94, "r²SCAN+rVV10": -2.32, "optB88-vdW": -1.86, "RPBE": -1.3}, {"member": "CoAl(110)", "rev-vdW-DF2": -3.0, "r²SCAN+rVV10": -3.49, "optB88-vdW": -2.94, "RPBE": -2.31}, {"member": "D0₂₃-ZrAl₃(110)", "rev-vdW-DF2": -1.79, "r²SCAN+rVV10": -2.12, "optB88-vdW": -1.7, "RPBE": -1.19}, {"member": "IrAl(110)", "rev-vdW-DF2": -3.34, "r²SCAN+rVV10": -3.92, "optB88-vdW": -3.28, "RPBE": -2.67}, {"member": "NiAl(100)", "note": "It has a ring that lies on the slab, and holds its Al by only one carbon, so it's well on the way to splitting.", "rev-vdW-DF2": -2.57, "r²SCAN+rVV10": -2.79, "optB88-vdW": -2.61, "RPBE": -1.37}, {"member": "NiAl(110)", "rev-vdW-DF2": -2.35, "r²SCAN+rVV10": -2.86, "optB88-vdW": -2.29, "RPBE": -1.71}, {"member": "Ni₂Al₃(10-11)", "rev-vdW-DF2": -1.69, "r²SCAN+rVV10": -1.94, "optB88-vdW": -1.69, "RPBE": -1.34}, {"member": "RhAl(110)", "rev-vdW-DF2": -3.1, "r²SCAN+rVV10": -3.6, "optB88-vdW": -3.04, "RPBE": -2.41}, {"member": "RuAl(100)", "rev-vdW-DF2": -0.88, "r²SCAN+rVV10": -0.99, "optB88-vdW": -0.91, "RPBE": -0.42}, {"member": "RuAl(110)", "note": "It has a ring that lies on the slab, and holds its Al by only one carbon, so it's well on the way to splitting.", "rev-vdW-DF2": -2.99, "r²SCAN+rVV10": -3.33, "optB88-vdW": -2.81, "RPBE": -1.53}, {"member": "γ-TiAl(110)", "rev-vdW-DF2": -2.02, "r²SCAN+rVV10": -2.45, "optB88-vdW": -1.95, "RPBE": -1.39}, {"member": "η₂-CuAl(001)", "rev-vdW-DF2": -1.3, "r²SCAN+rVV10": -1.39, "optB88-vdW": -1.35, "RPBE": -0.81}, {"member": "θ-CuAl₂(001)", "rev-vdW-DF2": -1.29, "r²SCAN+rVV10": -1.55, "optB88-vdW": -1.28, "RPBE": -0.85}, {"member": "θ-CuAl₂(101)", "rev-vdW-DF2": -1.64, "r²SCAN+rVV10": -2.0, "optB88-vdW": -1.56, "RPBE": -1.12}], "agreement": {"margin": 0.05, "all methods but RPBE": {"on_each_member's_sign": {"agree": 16, "disagree": 0}, "on_each_pair's_order": {"agree": 112, "disagree": 3, "too_close_to_tell": 5}}, "all methods": {"on_each_member's_sign": {"agree": 16, "disagree": 0}, "on_each_pair's_order": {"agree": 106, "disagree": 8, "too_close_to_tell": 6}}, "r²SCAN+rVV10 against rev-vdW-DF2": {"on_each_member's_sign": {"agree": 16, "disagree": 0}, "on_each_pair's_order": {"agree": 114, "disagree": 1, "too_close_to_tell": 5}, "mean_difference": -0.343, "mean_absolute_difference_as_percent_of_the_mean_size": 16.6, "mean_absolute_difference_in_changes_between_members_as_percent_of_their_mean_size": 19.3}, "optB88-vdW against rev-vdW-DF2": {"on_each_member's_sign": {"agree": 16, "disagree": 0}, "on_each_pair's_order": {"agree": 113, "disagree": 0, "too_close_to_tell": 7}, "mean_difference": 0.0456, "mean_absolute_difference_as_percent_of_the_mean_size": 2.9, "mean_absolute_difference_in_changes_between_members_as_percent_of_their_mean_size": 7.3}, "RPBE against rev-vdW-DF2": {"on_each_member's_sign": {"agree": 16, "disagree": 0}, "on_each_pair's_order": {"agree": 106, "disagree": 5, "too_close_to_tell": 9}, "mean_difference": 0.674, "mean_absolute_difference_as_percent_of_the_mean_size": 32.6, "mean_absolute_difference_in_changes_between_members_as_percent_of_their_mean_size": 33.5}}}]}